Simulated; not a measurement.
{"formula": "Zr2Pt2GaBi", "space_group": "I-42d", "property": "phonon spectrum", "method": {"name": "harmonic phonons by finite displacements in r²SCAN", "program": "The DFT code for the forces and phonopy 4.13 for the interpolation, with our own scripts for the force constants and sums", "known_error": "In our tests of r²SCAN on insulators without moments, the highest optical frequency at Γ, without any longitudinal shift, was typically 1.3% from the measured one (91 crystals) and the entropy at 298 K 1.2% (62), with nine in ten within about 6 and 4%, but one soft polar mode was 30% too low."}, "notes": ["The force constants are from frozen waves at 4 distinct wavevectors, on a superlattice that is at least 12 Å across.", "The LO–TO splitting is from Born charges and ε∞ found by perturbation theory with r²SCAN.", "The optical frequencies at Γ are without the shift of the longitudinal modes.", "The sums over the modes are given whether or not the crystal survives to each temperature, and leave out anharmonicity and thermal expansion.", "An instability between the calculated wavevectors could be missed, as could a weak one to a uniform strain.", "The Debye temperature is that of a Debye spectrum with the same mean frequency, and can lie far from the usual one, which rests on the sound waves.", "The dispersion's lines are in the reciprocal axes of the conventional cell, and run from Γ up to the wave that doubles the primitive cell. A point with * is interpolated, which is least sure for the lowest branches, and can make a real mode imaginary. At ζ = 0 the longitudinal modes have their shift for that direction.", "Wavevectors q are in the reciprocal axes of the conventional cell.", "The vibrations are calculated without spin–orbit coupling, which can shift them with such heavy atoms.", "The remaining notes are on the crystal's structure and ground state.", "In an intermetallic compound, boride, carbide or silicide of a transition metal, the gap in r²SCAN can be too wide as well as too narrow.", "With spin–orbit coupling a gap in r²SCAN is usually too narrow, so it needn't be nearer the real one than the gap without."], "structure": {"cell": {"a": 6.359, "c": 12.672}, "sites": [["Zr", "8c", 0, 0, 0.2442], ["Pt", "8d", 0.2343, 0.25, 0.125], ["Ga", "4a", 0, 0, 0], ["Bi", "4b", 0, 0, 0.5]], "relaxed_in": "r²SCAN", "starting_structure": "a calculated one from the Open Quantum Materials Database"}, "values": {"has_imaginary_modes": false, "highest_frequency_cm-1": 232, "optical_frequencies_at_gamma_cm-1": [82, 82, 85, 93, 93, 101, 112, 113, 113, 115, 120, 120, 129, 129, 134, 135, 147, 155, 155, 156, 167, 183, 183, 191, 191, 194, 196, 197, 218, 218, 219, 228, 228], "highest_longitudinal_frequency_at_gamma_cm-1": 232, "frequencies_at_zone_boundary_cm-1": {"q = (0, 0, 1)": [57, 57, 58, 58, 91, 91, 93, 93, 98, 98, 110, 110, 120, 120, 122, 122, 135, 135, 145, 145, 147, 147, 153, 153, 187, 187, 190, 190, 205, 205, 213, 213, 219, 219, 225, 225], "q = (1/2, 0, 1/2)": [58, 61, 67, 67, 84, 85, 93, 93, 103, 105, 110, 113, 119, 123, 125, 125, 137, 140, 148, 150, 151, 157, 160, 162, 174, 181, 186, 186, 200, 202, 203, 209, 214, 223, 225, 229], "q = (1/2, 1/2, 0)": [71, 71, 73, 73, 74, 74, 83, 83, 107, 107, 123, 123, 127, 127, 139, 139, 140, 140, 155, 155, 157, 157, 160, 160, 172, 172, 176, 176, 196, 196, 208, 208, 218, 218, 229, 229]}, "dispersion_cm-1": {"(ζ, 0, 0)": {"ζ = 0": [0, 0, 0, 82, 82, 85, 93, 94, 101, 112, 113, 113, 115, 120, 120, 129, 129, 134, 135, 147, 155, 156, 161, 167, 183, 189, 191, 192, 194, 196, 197, 218, 219, 219, 228, 232], "ζ = 1/2*": [56, 59, 70, 72, 77, 83, 90, 98, 100, 106, 109, 115, 115, 123, 124, 127, 138, 143, 144, 152, 154, 156, 160, 161, 174, 181, 184, 189, 198, 200, 205, 213, 214, 224, 224, 228], "ζ = 1": [57, 57, 58, 58, 91, 91, 93, 93, 98, 98, 110, 110, 120, 120, 122, 122, 135, 135, 145, 145, 147, 147, 153, 153, 187, 187, 190, 190, 205, 205, 213, 213, 219, 219, 225, 225]}, "(ζ, ζ, 0)": {"ζ = 0": [0, 0, 0, 82, 82, 85, 93, 94, 101, 112, 113, 113, 115, 120, 120, 129, 129, 134, 135, 147, 155, 156, 161, 167, 183, 189, 191, 192, 194, 196, 197, 218, 219, 219, 228, 232], "ζ = 1/4*": [37, 44, 76, 78, 81, 86, 87, 90, 95, 108, 113, 115, 120, 122, 128, 130, 136, 141, 148, 148, 154, 157, 158, 165, 178, 184, 185, 185, 196, 196, 202, 213, 215, 224, 225, 231], "ζ = 1/2": [71, 71, 73, 73, 74, 74, 83, 83, 107, 107, 123, 123, 127, 127, 139, 139, 140, 140, 155, 155, 157, 157, 160, 160, 172, 172, 176, 176, 196, 196, 208, 208, 218, 218, 229, 229]}, "(0, 0, ζ)": {"ζ = 0": [0, 0, 0, 82, 82, 85, 93, 93, 103, 112, 113, 113, 115, 120, 120, 129, 129, 134, 135, 147, 155, 155, 156, 175, 183, 183, 191, 191, 194, 196, 206, 218, 218, 219, 228, 228], "ζ = 1/2*": [31, 31, 55, 76, 76, 88, 93, 93, 97, 111, 111, 113, 120, 121, 121, 127, 136, 136, 139, 139, 146, 153, 153, 166, 185, 185, 191, 191, 202, 203, 206, 216, 218, 218, 226, 226], "ζ = 1": [57, 57, 58, 58, 91, 91, 93, 93, 98, 98, 110, 110, 120, 120, 122, 122, 135, 135, 145, 145, 147, 147, 153, 153, 187, 187, 190, 190, 205, 205, 213, 213, 219, 219, 225, 225]}}, "density_of_states": {"bin_width_cm-1": 20, "percent_of_modes": [0, 1, 3, 9, 11, 11, 14, 16, 6, 11, 11, 8]}, "mean_frequency_cm-1": 143, "mean_frequency_by_element_cm-1": {"Zr": 180, "Pt": 116, "Ga": 156, "Bi": 112}, "debye_temperature_of_the_mean_frequency_K": 275, "widest_gap_cm-1": 0, "zero_point_energy_meV_per_atom": 26.7, "vibrational_free_energy_meV_per_atom": {"50 K": 26, "100 K": 22, "200 K": 0, "298 K": -33, "600 K": -177, "1000 K": -427}, "vibrational_entropy_J_per_K_mol_atoms": {"50 K": 4.0, "100 K": 13.1, "200 K": 27.3, "298 K": 36.6, "600 K": 53.6, "1000 K": 66.3}, "isochoric_heat_capacity_J_per_K_mol_atoms": {"50 K": 8.5, "100 K": 17.5, "200 K": 22.6, "298 K": 23.9, "600 K": 24.7, "1000 K": 24.8}, "isochoric_specific_heat_at_298_K_J_per_g_K": 0.168, "mean_on_site_force_constant_N_per_m": {"Zr": 185, "Pt": 177, "Ga": 104, "Bi": 172}, "rms_displacement_along_one_axis_at_298_K_Å": {"Zr": 0.066, "Pt": 0.068, "Ga": 0.078, "Bi": 0.068}, "rms_displacement_along_one_axis_at_0_K_Å": {"Zr": 0.034, "Pt": 0.029, "Ga": 0.041, "Bi": 0.029}, "rms_displacement_by_axis_at_298_K_Å": {"Zr": {"c": 0.065, "perpendicular to c": 0.067}, "Pt": {"c": 0.068, "perpendicular to c": 0.068}, "Ga": {"c": 0.075, "perpendicular to c": 0.079}, "Bi": {"c": 0.069, "perpendicular to c": 0.067}}}, "ground_state": {"method": "r²SCAN", "program": "dft", "energy_above_hull_meV_per_atom": 0, "magnetic_order": "none"}, "notes_on_the_results": {"notes": ["The zone's boundary is listed only where a wave doubles the cell. The softest mode there has 46% of its kinetic energy on Pt, 36% on Bi and 14% on Zr, and moves the atoms mostly perpendicular to c. Bi moves furthest.", "The spectrum has no gap wider than 6 cm⁻¹."]}, "run_times": {"this_property": ["r²SCAN single point (12 atoms, 128 k-points): 38 s on 4 vCPUs (AMD EPYC).", "r²SCAN single point, 45 runs: from 13 s (12 atoms, 128 k-points) to 51 s (24 atoms, 64 k-points) on 16 vCPUs (AMD EPYC), summing to 24 min.", "r²SCAN DFPT permittivity and Born charges with their ground state (12 atoms, 5×5×5 k-mesh, further k-points of its own for the field's response): 46 s on 16 vCPUs (AMD EPYC).", "phonopy, phonon spectrum and thermal properties from given force constants (12 atoms): 3 s on 4 vCPUs (AMD EPYC).", "phonopy, phonon density of states from given force constants (12 atoms): 2 s on 4 vCPUs (AMD EPYC).", "phonopy, phonon dispersion from given force constants (12 atoms): 2 s on 4 vCPUs (AMD EPYC).", "Together these used 6.7 vCPU-hours."]}}